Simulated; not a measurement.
{"formula": "Cr2VSe4", "space_group": "C2/m", "property": "effective masses", "method": {"name": "r²SCAN without spin–orbit coupling or phonons, as the bare bands' conductivity masses, averaged over each edge's carriers at 300 K", "program": "The DFT code and BoltzTraP2 26.3.1", "known_error": "We have no test on magnets, whose masses depend strongly on the functional."}, "notes": ["A carrier's mass is the harmonic mean over directions.", "The distance to the next band is the least at one k-point, among the states within 0.1 eV of the edge.", "The masses are averaged over magnetic domains.", "The moments are held in their order, which a real crystal may have lost at 300 K. Another order, even of nearly the same energy, can halve or double a heavy mass.", "The remaining notes are on the crystal's structure and ground state.", "r²SCAN can choose the wrong magnetic order, or give one to a crystal that really has none."], "caution": "Some of these results are doubtful; see the notes after them.", "values": {"electron_mass_mₑ": 1.6, "electron_masses_by_direction_mₑ": {"along b": 1.1, "at 27° from the normal to the ab plane": 1.4, "at 8° from [10−1]": 3.3}, "electron_density_of_states_mass_mₑ": 3.4, "effective_density_of_conduction_states_at_300_K_per_cm3": 1.6e+20, "distance_to_the_next_conduction_band_of_its_spin_eV": 0.06, "hole_mass_mₑ": 1.1, "hole_masses_by_direction_mₑ": {"normal to the bc plane": 1.0, "along b": 1.0, "along c": 1.6}, "hole_density_of_states_mass_mₑ": 1.2, "effective_density_of_valence_states_at_300_K_per_cm3": 3.2e+19, "distance_to_the_next_valence_band_of_its_spin_eV": 0.33}, "structure": {"cell": {"a": 13.459, "b": 3.613, "c": 6.381, "beta": 117.82}, "sites": [["Cr", "4i", 0.2546, 0, 0.271], ["V", "2a", 0, 0, 0], ["Se", "4i", 0.1268, 0, 0.4579], ["Se", "4i", 0.367, 0, 0.0338]], "relaxed_in": "r²SCAN", "starting_structure": "a calculated one from the Open Quantum Materials Database"}, "ground_state": {"method": "r²SCAN", "program": "dft", "energy_above_hull_meV_per_atom": 0, "magnetic_order": "antiferromagnetic"}, "notes_on_the_results": {"notes": ["The gap of these bands, 0.56 eV, is well under HSE06's, 1.42, but HSE06 can overstate the gaps of such compounds, so either may be the nearer.", "The real crystal may be a metal, without these band edges.", "The magnetic cell is twice as large as the crystal's primitive cell. That folds the bands, so the next band can be the same one, brought from another wavevector.", "The remaining notes are on the crystal's structure and ground state.", "In its magnetic order, a distortion strains the crystal by up to 0.3% and shifts atoms by up to 0.03 Å, which is averaged out in the structure that is given.", "Without a U, the gap in r²SCAN of a compound with moments on an open d shell can be several times too narrow."]}, "run_times": {"this_property": ["r²SCAN single point with band energies, 6 runs (14 atoms, 180 k-points, spin-polarised): from 20 s (bands at 1 k-point) to 65 s (bands at 320 k-points) on 16 vCPUs (AMD EPYC), summing to 3.8 min.", "BoltzTraP2, band interpolation and Boltzmann transport (14 atoms, 12 bands, 620 irreducible k-points): 13 s on 4 vCPUs (AMD EPYC).", "Together these used 62 vCPU-minutes."]}}